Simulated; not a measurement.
{"formula": "LaZnAsO", "space_group": "R-3m", "property": "infrared spectrum", "method": {"name": "r²SCAN, from the harmonic vibrations at Γ and the Born charges", "program": "dft", "known_error": "In our tests of r²SCAN on 200 measured infrared and Raman lines of 41 crystals, half of the frequencies were within 1.6% and nine in ten within 7%, soft ones worst, but no intensity was compared with a measurement."}, "notes": ["By symmetry, the optical modes are 4A1g + 4Eg, seen in Raman spectra alone; and 3A2u + 3Eu, seen in infrared spectra alone.", "Only a few kinds of bond are examined in naming a mode's motion, so it may also stretch others.", "The lines are at their harmonic, transverse frequencies. Stability away from Γ wasn't calculated. Intensities are areas, averaged over directions and for a mole of the formula as it's written. A relative one has the largest as 100, and is null where symmetry forbids the line. Brackets give the direction of the field that is absorbed. Only the main shares of the kinetic energy are given.", "The remaining notes are on the crystal's structure and ground state.", "The gap in r²SCAN is typically 20 to 30% too narrow, by our tests."], "caution": "Some of these results are doubtful; see the notes after them.", "values": {"infrared_active_lines": 6, "strongest_line_cm-1": 268, "its_intensity_km_per_mol": 1167, "total_intensity_km_per_mol": 3148, "highest_polar_longitudinal_frequency_cm-1": 525, "lines": [{"frequency_cm-1": 57, "symmetry": "Eg", "relative_intensity": null, "raman_active": true, "kinetic_energy": "As 46%, Zn 42%"}, {"frequency_cm-1": 78, "symmetry": "Eu (⊥ c)", "relative_intensity": 2, "raman_active": false, "kinetic_energy": "La 44%, Zn 32%, As 21%"}, {"frequency_cm-1": 103, "symmetry": "Eg", "relative_intensity": null, "raman_active": true, "kinetic_energy": "La 86%"}, {"frequency_cm-1": 116, "symmetry": "A2u (∥ c)", "relative_intensity": 9, "raman_active": false, "kinetic_energy": "La 47%, As 34%, Zn 19%"}, {"frequency_cm-1": 126, "symmetry": "A1g", "relative_intensity": null, "raman_active": true, "kinetic_energy": "Zn 98%", "motion": "stretches Zn–As"}, {"frequency_cm-1": 166, "symmetry": "A1g", "relative_intensity": null, "raman_active": true, "kinetic_energy": "La 53%, As 46%"}, {"frequency_cm-1": 176, "symmetry": "A2u (∥ c)", "relative_intensity": 25, "raman_active": false, "kinetic_energy": "Zn 58%, As 37%", "motion": "stretches Zn–As"}, {"frequency_cm-1": 203, "symmetry": "Eu (⊥ c)", "relative_intensity": 37, "raman_active": false, "kinetic_energy": "As 53%, Zn 46%", "motion": "stretches Zn–As"}, {"frequency_cm-1": 211, "symmetry": "Eg", "relative_intensity": null, "raman_active": true, "kinetic_energy": "As 50%, Zn 49%", "motion": "stretches Zn–As"}, {"frequency_cm-1": 215, "symmetry": "A1g", "relative_intensity": null, "raman_active": true, "kinetic_energy": "As 52%, La 44%"}, {"frequency_cm-1": 268, "symmetry": "Eu (⊥ c)", "relative_intensity": 100, "raman_active": false, "kinetic_energy": "O 91%", "motion": "stretches La–O"}, {"frequency_cm-1": 326, "symmetry": "Eg", "relative_intensity": null, "raman_active": true, "kinetic_energy": "O 99%", "motion": "stretches La–O"}, {"frequency_cm-1": 380, "symmetry": "A1g", "relative_intensity": null, "raman_active": true, "kinetic_energy": "O 98%", "motion": "stretches La–O"}, {"frequency_cm-1": 408, "symmetry": "A2u (∥ c)", "relative_intensity": 97, "raman_active": false, "kinetic_energy": "O 88%", "motion": "stretches La–O"}]}, "structure": {"cell": {"a": 4.102, "c": 32.097}, "sites": [["La", "6c", 0, 0, 0.1196], ["Zn", "6c", 0, 0, 0.3044], ["As", "6c", 0, 0, 0.3857], ["O", "6c", 0, 0, 0.1941]], "relaxed_in": "r²SCAN", "starting_structure": "a calculated one from the Alexandria database"}, "ground_state": {"method": "r²SCAN", "program": "dft", "energy_above_hull_meV_per_atom": 27, "magnetic_order": "none"}, "notes_on_the_results": {"notes": ["The second strongest line, at 408 cm⁻¹, is 97% as strong as the strongest, so a small error could make them change places.", "The Born charges, as means over directions and each element's atoms, are 4.55 for La, 1.72 for Zn, −2.83 for As and −3.44 for O. A line's dipole needn't follow from the mean Born charges, since their principal values run from 3.93 to 5.80 for La, from 1.22 to 1.96 for Zn and from −4.41 to −2.95 for O.", "The remaining notes are on the crystal's structure and ground state.", "The crystal lies 27 meV per atom above another structure of this formula, one from the Materials Project in space group P4/nmm."]}, "run_times": {"this_property": ["r²SCAN DFPT Γ-point phonons, permittivity and Born charges with their ground state (8 atoms, 169 k-points, further k-points of its own for the field's response): 55 s on 16 vCPUs (Intel Xeon)."]}}